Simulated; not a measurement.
{"formula": "CuGaTe2", "space_group": "I-42d", "property": "point defect", "of": {"defect": "Ga vacancy"}, "method": {"name": "HSE06 supercell at one k-point, with the atoms held where r²SCAN+rVV10 left them after a search in PBEsol, and corrected for its size", "program": "VASP 6.6.1, with our DFT code for the band gap and the permittivities, and pydefect 0.10.1 for the correction", "known_error": "This sort of defect wasn't checked systematically, but donors' levels deeper than 0.1 eV were 0.3 eV from measured ones on average, and anion vacancies' 0.5 eV."}, "notes": ["Charges from +1 to −3 were calculated, in a supercell of 48 atoms whose images lie 11.2 Å apart. There, at one mean-value k-point, away from Γ, VASP relaxed 22 defect structures with PBEsol, and then, with r²SCAN+rVV10, the best at each charge that the defect held. A relaxation stops, often at its first step in the second functional, once it is predicted to gain under 4 meV more in the first or 8 meV in the second, and that gain is counted. One that runs out of steps may have up to 50 meV left. The size correction (after Kumagai and Oba) uses a static permittivity of 13.0 to 13.7 by axis.", "At a charge of −1 or above, the vacancy's holes can bond the anions around it in many ways. So further starting structures brought those anions together, or moved one towards the empty site. The most promising new structures, if any, were also relaxed in r²SCAN+rVV10, and count where it finds them clearly lower. A still lower one isn't ruled out.", "The remaining notes are on the crystal's structure and ground state.", "r²SCAN+rVV10 puts Cu's and Ag's filled d levels too high, so such a compound's gap is typically 0.6 to 1.1 eV too narrow, and can close.", "With spin–orbit coupling a gap in r²SCAN+rVV10 is usually too narrow, so it needn't be nearer the real one than the gap without."], "caution": "Some of these results are doubtful; see the notes after them.", "structure": {"cell": {"a": 5.998, "c": 11.964}, "sites": [["Cu", "4a", 0, 0, 0], ["Ga", "4b", 0, 0, 0.5], ["Te", "8d", 0.2383, 0.25, 0.125]], "relaxed_in": "r²SCAN+rVV10", "starting_structure": "a calculated one from the Materials Project"}, "values": {"host_band_gap_eV": 1.39, "stable_charges": [0, -1, -2, -3], "further_charges_may_be_stable": true, "transition_levels": [{"charges": "0/-1", "above_valence_band_eV": null, "below_conduction_band_eV": null}, {"charges": "-1/-2", "above_valence_band_eV": null, "below_conduction_band_eV": null}, {"charges": "-2/-3", "above_valence_band_eV": null, "below_conduction_band_eV": null}]}, "ground_state": {"method": "r²SCAN+rVV10", "program": "our DFT code", "energy_above_hull_meV_per_atom": 0, "magnetic_order": "none"}, "notes_on_the_results": {"notes": ["VASP then ran HSE06 on four of the defect's structures and on the perfect cell, with the atoms held. Those are the states that were stable in r²SCAN or might become so, and the hybrid hasn't tested any other charge. The valence-band top is the perfect cell's highest level, moved by r²SCAN's step from its k-point to the true top, and the gap of 1.4 eV is HSE06's by our DFT code. These values leave out spin–orbit coupling, which narrows the ground state's gap by 0.19 eV.", "A carrier is widely spread in the hybrid. In so small a cell its exchange with itself and the size correction then make its level too deep, so that isn't settled. In our tests such acceptors came out 0.15 to 0.35 eV deeper than measured.", "As the Fermi level rises through the gap, the defect's charge goes from 0 to −1, then −2, then −3. (0/−1) isn't settled, and came out 0.18 eV above the valence-band top and 1.22 eV below the conduction-band bottom. (−1/−2) isn't settled, and came out 0.43 eV above the valence-band top and 0.96 eV below the conduction-band bottom. (−2/−3) isn't settled, and came out 0.82 eV above the valence-band top and 0.58 eV below the conduction-band bottom. No positive state was found to be stable in the gap.", "Counting from the valence-band top, the study from r²SCAN+rVV10's energies, in the same gap, has (0/−1) shallow, about 0.026 eV from the valence-band top by a hydrogen-like model; (−1/−2) at 0.31 eV; (−2/−3) at 0.63 eV.", "At a charge of −3, its 4 nearest Te (at first 2.64 Å away) move about 0.2 Å inwards. At a charge of −2, with one unpaired electron and 31% of the atoms' spin on two Te, its 4 nearest Te (at first 2.64 Å away) move about 0.2 Å inwards. At a charge of −1, its 4 nearest Te (at first 2.64 Å away) move about 0.2 Å inwards. At a charge of 0, with one unpaired electron and 34% of the atoms' spin on two Te, its 4 nearest Te (at first 2.64 Å away) move about 0.2 Å inwards.", "At a charge of 0, −1 and −2 a carrier has a wide orbital, which in so small a cell gains up to 0.10 eV too much by exchange with itself, so it may be bound that much less.", "The study in r²SCAN has these doubts, which the hybrid hasn't tested. With the Fermi level at the conduction-band bottom, Cu on Ga's site and a distant vacancy of Cu together cost 1.1 eV less, so there this vacancy may turn into such a pair.", "The remaining notes are on the crystal's structure and ground state.", "Learned potentials relaxed some other structures of this formula and put them higher, and DFT didn't calculate them, so one may still be lower."]}, "run_times": {"this_property": ["Our DFT code, r²SCAN single point, 2 runs (8 atoms): 7 s (75 k-points) and 12 s (200 k-points) on 4 vCPUs (AMD EPYC).", "Our DFT code, r²SCAN single point with band energies, 3 runs (8 atoms): from 9 s (147 k-points, bands at 3 k-points) to 21 s (147 k-points, bands at 70 k-points) on 4 vCPUs (AMD EPYC), summing to 39 s.", "Our DFT code, HSE06 single point with band energies (8 atoms, 75 k-points, bands at 2 k-points): 49 s on 16 vCPUs (AMD EPYC).", "Our DFT code, r²SCAN DFPT Γ-point phonons, permittivity and Born charges with their ground state (8 atoms, 147 k-points, further k-points of its own for the field's response): 54 s on 16 vCPUs (AMD EPYC).", "pydefect, finite-size charge corrections, 25 runs: 2 to 3 s each on 4 vCPUs, summing to 57 s.", "Its runs, timed or not, include those on the perfect crystal, and the semilocal search for the defect's structures."]}}